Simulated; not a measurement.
{"series": "Guests put into the same voids of amorphous Ru₅₀Ta₅₀, in which only the guest changes", "guest": "Pd", "host": "amorphous Ru₅₀Ta₅₀", "what": "One extra Pd atom, put in turn into each cell's roomiest void and the roomiest that lies 4.5 Å or more from that, and the lowest way that was found out of the place in which it comes to rest. That can be the site of a host atom, which it has pushed away. These are single hops, often uphill or with neighbours moving too, and not a path across the film.", "method": "Plane-wave PAW DFT in our DFT code, in neutral cells at the host's own lattice, with a Gaussian smearing of 0.1 eV and no vibrational terms. r²SCAN relaxed the atoms to about 0.025 eV/Å, and ran climbing-image elastic bands to 0.06, at the one k-point (¼, ¼, ¼) and without the program's default test that a top has only one unstable direction. Its energies are single points with a search for lower electronic states, on a shifted 2×2×2 mesh, with a smooth cutoff centred on 510 eV, and are extrapolated to no smearing. PBEsol and RPBE have the same structures, scaled to the host's volume in that functional, with no relaxation or search of their own, so a very low barrier can come out negative. They start from r²SCAN's state, or for a foreign guest from V to Ni afresh, with a moment on it.", "search": "The learned potential PET-MAD-S 1.6 let the guest fall, up to six times, to any lower state that it found within 2 Å or behind a barrier under 0.3 eV. It then pulled it in up to 16 directions until it rested in a well 2 Å or more away, and relaxed up to six of those paths. r²SCAN ran up to four of the lowest. From r²SCAN's start, another learned potential then made bands to up to 32 points around the guest, and r²SCAN ran up to three of the lowest. Where r²SCAN met a lower start, both searches proposed again from there, for up to six rounds in all. r²SCAN's lowest band from the last start that moves the guest 1.8 Å or more is given, with any that ends in a well preferred. In 1 of the voids a like guest's result pointed to a much lower path or site, so its path, or its whole structure with this guest in its place, was tried too, with more rounds from any lower start. ", "definitions": "The solution energy is the cell's with the guest, less the host's and that of an atom of the guest's element. Where the host relaxed to a lower state once the guest was taken out, that state is the reference (host_settled_by_eV). The barrier is the path's top over its start, and the top over the element is the sum of those two. Any settling of the glass along the path counts in its top and end. An element's reference is its crystal, relaxed in each functional: face-centred cubic Pd (μB an atom: 0.4 in r²SCAN, 0.2 in PBEsol, 0.4 in RPBE, though the real metal is no magnet). A rate is (kT/h) exp(−barrier/kT), with that prefactor assumed, for a guest that is already at the start. It ignores the hop back, and so is no rate of diffusion. Neighbours lie within 0.45 Å of the sum of the two covalent radii. Charges and volumes are Bader's, and are null where the program warned of unstable basins at or beside the guest, and for Be, whose charges proved erratic. Moments are Hirshfeld's, and in a host that is otherwise no magnet a small one on the cell alone may be an artefact. atoms_near lists those within 3.6 Å of the guest, by their x, y and z from it in Å. band is at the one k-point, and gives each image's distance of the guest from its start in Å, and its energy in eV. Of the other bands, an unfinished one was usually stopped as too high, so its top is no saddle, and one to no well ends under 0.05 eV below its top. band's_warnings are the program's own codes. estimated_change_at_a_relaxed_volume_eV comes from the pressures and the bulk modulus, and isn't included in any value.", "lab_check": "This missed its check. In 16 scored cases in glasses of metals alone, the main method's mean barrier was on average 48% from the measured activation energy of diffusion (Hahn et al., 1987; Dörner and Mehrer, 1991; Sharma et al., 1994; Faupel et al., 2003; Rigoni et al., 2024), and too low in all, where our mark was 20%. So these single hops' barriers and rates shouldn't be taken for those of long-range diffusion. Changes between guests in one glass were off by a mean of 0.18 eV, or 65% of their measured size, and 8 of the 8 over 0.3 eV had the right sign. Ag's mean barrier in CuZr was 32% over a doubtful measurement that we had set aside beforehand. No solution energy was checked.", "known_errors": "Sites differ, so in nitrides and carbides a case's mean solution energy has a standard error of about 0.24 eV (34% of its typical size), and its mean barrier one of 0.23 eV (18%). In other hosts those are 0.16 eV (26%) and 0.18 eV (16%). A missed path leaves a barrier too high, and a missed site leaves a solution energy too high and usually its barrier too low. A settling of the glass that no run exposed counts as binding, and leaves a solution energy too low. The later rounds of the search lowered the first round's top by over 0.1 eV in 161 of 791 voids. In 5% of hops the motion across the top is chiefly the host's, so the barrier of the guest's own step may differ. In 15 cases, a search twice as hard from another seed moved 90 solution energies by a mean of 0.24 eV (31% of their mean size): 22 down and 14 up by over 0.1 eV, and at worst by 2.0. It moved 88 barriers by a mean of 0.29 eV (22% of their mean size): 22 down and 24 up by over 0.1 eV, and at worst by 2.5. It moved those 15 cases' mean barriers by a mean of 0.16 eV (12% of their mean size). Going from the one k-point to the mesh moved 1309 barriers of voids and vacancies by a mean of 0.05 eV (5% of their mean size), and a 3×3×3 mesh then moved 16 voids' barriers by a mean of 0.02 eV (1% of their mean size). VASP's r²SCAN, on the same structures, differed from 23 barriers by a mean of 0.005 eV (0.5% of their mean size). The test of a top's order left 13 voids' barriers unchanged, 12 of them in metallic glasses. Three more, in trial cells of nitrides, gave no comparison, as the repeat found a lower start. No larger cell was tried.", "the_host": {"cells": "3 periodic cells with no surface, chosen from four or five for a low energy and no strong Bragg peak, though so small a cell can be partly ordered or demixed. Learned potentials quenched them from the melt (NEP89, under 1 GPa, at about 9 K/ps; PET-MAD-S 1.6 at about 60 and 70 K/ps). The learned PET-MAD-S 1.6 annealed each briefly and kept whichever of 550 or more local disturbances, swaps of unlike atoms among them, lowered it, and r²SCAN relaxed it to about zero stress. Such a glass can still settle further, and a deposited film can be more porous, less pure or crystalline.", "atoms_in_a_cell": {"Ru": 50, "Ta": 50}, "in_r²SCAN_without_spin": {"density_g_cm3": 14.5, "one_cell's_rough_bulk_modulus_GPa": 250, "states_at_the_Fermi_level_per_eV_and_atom": 0.72, "mean_Bader_charges_e": {"Ru": -1.0, "Ta": 1.0}}}, "over_the_voids": {"solution_energy_eV": {"count": 6, "mean": {"r²SCAN": 0.03, "PBEsol": -0.08, "RPBE": -0.01}, "r²SCAN's_range": [-0.65, 0.83], "r²SCAN's_standard_error": 0.23, "methods'_agreement_beyond_0.05_eV": {"on_each_member's_sign": {"agree": 6, "disagree": 0}, "on_each_pair's_order": {"agree": 15, "disagree": 0}}}, "barrier_eV": {"count": 6, "mean": {"r²SCAN": 1.24, "PBEsol": 1.26, "RPBE": 1.16}, "r²SCAN's_range": [0.3], "r²SCAN's_standard_error": 0.36, "methods'_agreement_beyond_0.05_eV": {"on_each_member's_sign": {"agree": 6, "disagree": 0}, "on_each_pair's_order": {"agree": 15, "disagree": 0}}}, "top_over_the_element_eV": {"count": 6, "mean": {"r²SCAN": 1.28, "PBEsol": 1.18, "RPBE": 1.16}, "r²SCAN's_range": [0.9], "r²SCAN's_standard_error": 0.17, "methods'_agreement_beyond_0.05_eV": {"on_each_member's_sign": {"agree": 6, "disagree": 0}, "on_each_pair's_order": {"agree": 14, "disagree": 0, "too_close_to_tell": 1}}}}, "voids": [{"cell": 1, "solution_energy_eV": {"r²SCAN": -0.19, "PBEsol": -0.27, "RPBE": -0.19}, "barrier_eV": {"r²SCAN": 1.44, "PBEsol": 1.39, "RPBE": 1.32}, "top_over_the_element_eV": {"r²SCAN": 1.25, "PBEsol": 1.12, "RPBE": 1.13}, "end_over_start_eV": {"r²SCAN": 0.99, "PBEsol": 1.02, "RPBE": 0.95}, "log10_of_the_hop's_rate_per_s": {"100 °C": {"r²SCAN": -6.5, "PBEsol": -5.9, "RPBE": -4.9, "spread": 1.6}, "400 °C": {"r²SCAN": 2.4, "PBEsol": 2.7, "RPBE": 3.3, "spread": 0.9}}, "in_r²SCAN": {"start's_distance_from_the_void_Å": 1.0, "at_the_start": {"neighbours": {"Ru": {"count": 6, "shortest_Å": 2.52, "mean_Å": 2.72}, "Ta": {"count": 5, "shortest_Å": 2.45, "mean_Å": 2.78}}, "charge_e": -0.85, "volume_Å³": 16.1, "moment_μB": 0.0}, "host_atoms_displaced_over_1_Å_at_the_start": {}, "rise_in_the_cell's_pressure_on_insertion_GPa": 2.32, "estimated_change_at_a_relaxed_volume_eV": {"solution_energy": -0.1, "barrier": -0.03}, "at_the_top": {"neighbours": {"Ru": {"count": 6, "shortest_Å": 2.54, "mean_Å": 2.94}, "Ta": {"count": 5, "shortest_Å": 2.53, "mean_Å": 2.88}}, "charge_e": -0.7, "volume_Å³": 17.6, "moment_μB": 0.0}, "moving_most_across_the_top": "the guest", "at_the_end": {"neighbours": {"Ru": {"count": 5, "shortest_Å": 2.51, "mean_Å": 2.85}, "Ta": {"count": 6, "shortest_Å": 2.49, "mean_Å": 2.76}}, "charge_e": -1.0, "volume_Å³": 17.3, "moment_μB": 0.0}, "jump_Å": 2.34, "neighbours_left_behind": 6, "other_atoms_that_moved_over_1_Å": ["Ru 1.2"], "band": [[0.0, 0.0], [0.1, 0.18], [0.2, 0.28], [0.3, 0.44], [0.7, 0.9], [1.4, 1.42], [1.7, 1.34], [2.0, 1.26], [2.1, 1.18], [2.3, 1.04], [2.3, 0.94]], "other_bands'_tops_eV": ["1.42", "2.40 (unfinished)", "2.43 (unfinished)", "2.55 (unfinished)"], "moved_with_spin": false, "rise_in_the_cell's_pressure_from_start_to_top_GPa": 0.28}}, {"cell": 1, "took_the_site_of_a_host_atom": "Ru", "doubts": ["Some of these results are doubtful; see the notes after them."], "solution_energy_eV": {"r²SCAN": -0.41, "PBEsol": -0.51, "RPBE": -0.44}, "barrier_eV": {"PBEsol": 2.36, "RPBE": 2.3}, "top_over_the_element_eV": {"PBEsol": 1.85, "RPBE": 1.86}, "end_over_start_eV": {"r²SCAN": 2.42, "PBEsol": 2.33, "RPBE": 2.32}, "log10_of_the_hop's_rate_per_s": {"100 °C": {"r²SCAN": -19.9, "PBEsol": -18.9, "RPBE": -18.2, "spread": 1.7}, "400 °C": {"r²SCAN": -5.0, "PBEsol": -4.5, "RPBE": -4.1, "spread": 0.9}}, "in_r²SCAN": {"start's_distance_from_the_void_Å": 1.8, "at_the_start": {"neighbours": {"Ru": {"count": 6, "shortest_Å": 2.79, "mean_Å": 2.94}, "Ta": {"count": 7, "shortest_Å": 2.6, "mean_Å": 2.96}}, "charge_e": -0.79, "volume_Å³": 17.8, "moment_μB": 0.0, "atoms_near": "Ta 1.61 1.99 -0.48; Ta -2.59 -0.30 -0.11; Ta 1.00 -2.33 0.90; Ru -1.24 -0.34 -2.47; Ru 2.72 -0.46 -0.43; Ru -1.09 -1.45 2.18; Ru 1.18 -2.20 -1.76; Ru -1.32 -2.59 -0.99; Ru 0.42 2.45 1.88; Ta -1.39 2.82 -0.14; Ta -1.66 1.21 2.42; Ta 2.26 0.53 2.27; Ta 1.49 0.19 -2.89; Ru -0.25 2.35 -2.51"}, "host_atoms_displaced_over_1_Å_at_the_start": {"Ru": 2}, "rise_in_the_cell's_pressure_on_insertion_GPa": 2.34, "estimated_change_at_a_relaxed_volume_eV": {"solution_energy": -0.11, "barrier": -0.08}, "at_the_top": {"neighbours": {"Ru": {"count": 5, "shortest_Å": 2.57, "mean_Å": 2.85}, "Ta": {"count": 6, "shortest_Å": 2.53, "mean_Å": 2.74}}, "charge_e": -0.98, "volume_Å³": 17.0, "moment_μB": 0.0, "atoms_near": "Ta 2.22 0.54 1.08; Ru -2.06 -1.54 -0.03; Ta 0.50 -2.51 -0.50; Ru 0.14 2.52 0.71; Ta -1.70 0.14 -2.00; Ta -2.06 1.23 1.18; Ta 1.39 1.76 -1.70; Ru 2.27 -0.64 -1.59; Ru -0.13 0.81 2.96; Ru 1.28 -1.62 2.37; Ta -1.29 -1.61 2.46; Ta -1.45 2.90 -1.50"}, "moving_most_across_the_top": "Ta, 2.6 Å from the guest", "at_the_end": {"neighbours": {"Ru": {"count": 5, "shortest_Å": 2.59, "mean_Å": 2.7}, "Ta": {"count": 6, "shortest_Å": 2.47, "mean_Å": 2.76}}, "charge_e": -0.98, "volume_Å³": 15.8, "moment_μB": 0.0}, "jump_Å": 2.06, "neighbours_left_behind": 5, "other_atoms_that_moved_over_1_Å": ["Ta 2.0", "Ru 1.2"], "band": [[0.0, 0.0], [0.0, 0.1], [0.1, 0.2], [0.8, 1.35], [1.4, 2.47], [1.9, 2.33], [2.0, 1.73], [2.4, 0.79], [2.3, 1.02], [2.0, 2.01], [2.1, 2.41]], "band's_warnings": ["neb_end_point"], "other_bands'_tops_eV": ["3.13 (unfinished)", "3.14 (unfinished)", "3.53 (unfinished)", "3.70 (unfinished)", "3.80 (unfinished)"], "moved_with_spin": false, "rise_in_the_cell's_pressure_from_start_to_top_GPa": 0.78}, "notes_on_the_results": {"doubts": ["The end lies under 0.05 eV below the top, on the band or in the single points, so the guest may fall straight back."]}}, {"cell": 2, "took_the_site_of_a_host_atom": "Ta", "solution_energy_eV": {"r²SCAN": -0.65, "PBEsol": -0.69, "RPBE": -0.61}, "barrier_eV": {"r²SCAN": 2.09, "PBEsol": 2.07, "RPBE": 1.91}, "top_over_the_element_eV": {"r²SCAN": 1.43, "PBEsol": 1.39, "RPBE": 1.29}, "end_over_start_eV": {"r²SCAN": 0.14, "PBEsol": 0.11, "RPBE": 0.16}, "log10_of_the_hop's_rate_per_s": {"100 °C": {"r²SCAN": -15.3, "PBEsol": -15.1, "RPBE": -12.9, "spread": 2.4}, "400 °C": {"r²SCAN": -2.5, "PBEsol": -2.4, "RPBE": -1.1, "spread": 1.4}}, "in_r²SCAN": {"start's_distance_from_the_void_Å": 1.8, "at_the_start": {"neighbours": {"Ru": {"count": 6, "shortest_Å": 2.71, "mean_Å": 2.96}, "Ta": {"count": 7, "shortest_Å": 2.64, "mean_Å": 2.98}}, "charge_e": -0.76, "volume_Å³": 18.2, "moment_μB": 0.0, "atoms_near": "Ta 0.99 -1.03 -2.22; Ru -1.28 0.86 2.22; Ta -2.72 -0.20 0.35; Ru 2.42 -1.42 0.31; Ta 2.52 1.18 -0.71; Ru 0.84 2.41 1.33; Ru -0.60 0.90 -2.68; Ta -0.76 -1.71 2.38; Ta 0.30 2.87 -1.14; Ta 1.58 0.31 2.71; Ru -1.58 -1.77 -2.12; Ru -2.30 2.13 -0.95; Ta 0.35 -3.30 -0.29; Ru -2.07 -2.75 0.40"}, "host_atoms_displaced_over_1_Å_at_the_start": {"Ru": 1, "Ta": 2}, "rise_in_the_cell's_pressure_on_insertion_GPa": 2.27, "estimated_change_at_a_relaxed_volume_eV": {"solution_energy": -0.11, "barrier": -0.14}, "at_the_top": {"neighbours": {"Ru": {"count": 4, "shortest_Å": 2.54, "mean_Å": 2.78}, "Ta": {"count": 4, "shortest_Å": 2.52, "mean_Å": 2.8}}, "charge_e": -0.81, "volume_Å³": 18.9, "moment_μB": 0.0, "atoms_near": "Ta -0.39 -2.36 0.80; Ru 1.46 2.07 -0.19; Ru -2.56 0.47 -0.15; Ta 2.18 -0.16 1.45; Ta -1.45 -0.85 -2.02; Ru -0.91 2.71 -0.73; Ru 0.25 1.75 2.47; Ru 2.66 -1.76 -1.15; Ta -2.71 -0.62 2.02; Ta -1.92 2.52 1.60"}, "moving_most_across_the_top": "the guest", "at_the_end": {"neighbours": {"Ru": {"count": 4, "shortest_Å": 2.61, "mean_Å": 2.73}, "Ta": {"count": 7, "shortest_Å": 2.57, "mean_Å": 2.88}}, "charge_e": -0.98, "volume_Å³": 17.4, "moment_μB": 0.0}, "jump_Å": 2.75, "neighbours_left_behind": 8, "other_atoms_that_moved_over_1_Å": ["Ru 2.6", "Ta 2.3"], "band": [[0.0, 0.0], [0.2, -0.03], [0.5, 0.13], [0.6, 0.9], [0.8, 1.09], [1.7, 2.04], [2.4, 1.67], [2.6, 0.8], [2.7, 0.41], [2.7, 0.25], [2.8, 0.11]], "band's_warnings": ["neb_end_point"], "other_bands'_tops_eV": ["2.39 (to no well)", "2.60 (unfinished)", "3.34 (unfinished)", "4.27 (unfinished)"], "moved_with_spin": false, "rise_in_the_cell's_pressure_from_start_to_top_GPa": 1.17}}, {"cell": 2, "solution_energy_eV": {"r²SCAN": 0.83, "PBEsol": 0.66, "RPBE": 0.76}, "barrier_eV": {"r²SCAN": 0.3, "PBEsol": 0.35, "RPBE": 0.29}, "top_over_the_element_eV": {"r²SCAN": 1.14, "PBEsol": 1.02, "RPBE": 1.04}, "end_over_start_eV": {"r²SCAN": 0.15, "PBEsol": 0.24, "RPBE": 0.14}, "log10_of_the_hop's_rate_per_s": {"100 °C": {"r²SCAN": 8.8, "PBEsol": 8.1, "RPBE": 9.0, "spread": 0.9}, "400 °C": {"r²SCAN": 10.9, "PBEsol": 10.5, "RPBE": 11.0, "spread": 0.5}}, "in_r²SCAN": {"start's_distance_from_the_void_Å": 1.2, "at_the_start": {"neighbours": {"Ru": {"count": 5, "shortest_Å": 2.64, "mean_Å": 2.8}, "Ta": {"count": 6, "shortest_Å": 2.52, "mean_Å": 2.8}}, "charge_e": -0.92, "volume_Å³": 17.0, "moment_μB": 0.0}, "host_atoms_displaced_over_1_Å_at_the_start": {"Ta": 1}, "rise_in_the_cell's_pressure_on_insertion_GPa": 2.22, "estimated_change_at_a_relaxed_volume_eV": {"solution_energy": -0.11, "barrier": -0.03}, "at_the_top": {"neighbours": {"Ru": {"count": 6, "shortest_Å": 2.58, "mean_Å": 2.79}, "Ta": {"count": 5, "shortest_Å": 2.54, "mean_Å": 2.86}}, "charge_e": -0.71, "volume_Å³": 16.5, "moment_μB": 0.0, "atoms_near": "Ta 1.08 1.96 -1.22; Ru 0.64 -0.30 2.48; Ru 1.49 -2.12 -0.13; Ta -1.28 -0.62 -2.31; Ru -1.45 -2.30 -0.29; Ru -1.52 2.10 -0.86; Ta -1.98 -0.69 1.78; Ta -0.48 2.28 1.66; Ru 2.24 1.66 1.02; Ru 1.31 -0.12 -2.84; Ta -0.02 -2.92 1.78"}, "moving_most_across_the_top": "the guest", "at_the_end": {"neighbours": {"Ru": {"count": 7, "shortest_Å": 2.53, "mean_Å": 2.88}, "Ta": {"count": 6, "shortest_Å": 2.59, "mean_Å": 2.95}}, "charge_e": -0.7, "volume_Å³": 17.0, "moment_μB": 0.0}, "jump_Å": 2.1, "neighbours_left_behind": 4, "other_atoms_that_moved_over_1_Å": ["Ta 1.6", "Ta 1.5"], "band": [[0.0, 0.0], [0.5, 0.21], [0.9, 0.07], [0.9, 0.11], [0.9, 0.16], [1.0, 0.23], [1.4, 0.28], [1.8, 0.29], [2.0, 0.14], [2.1, 0.07]], "other_bands'_tops_eV": ["0.38", "0.38", "0.80 (unfinished)", "1.31 (unfinished)", "0.63 (unfinished)"], "moved_with_spin": false, "rise_in_the_cell's_pressure_from_start_to_top_GPa": 0.3}}, {"cell": 3, "solution_energy_eV": {"r²SCAN": 0.35, "PBEsol": 0.28, "RPBE": 0.27}, "barrier_eV": {"r²SCAN": 0.55, "PBEsol": 0.55, "RPBE": 0.52}, "top_over_the_element_eV": {"r²SCAN": 0.9, "PBEsol": 0.83, "RPBE": 0.78}, "end_over_start_eV": {"r²SCAN": 0.06, "PBEsol": 0.06, "RPBE": 0.06}, "log10_of_the_hop's_rate_per_s": {"100 °C": {"r²SCAN": 5.4, "PBEsol": 5.5, "RPBE": 5.9, "spread": 0.5}, "400 °C": {"r²SCAN": 9.0, "PBEsol": 9.0, "RPBE": 9.3, "spread": 0.3}}, "in_r²SCAN": {"start's_distance_from_the_void_Å": 2.7, "at_the_start": {"neighbours": {"Ru": {"count": 2, "shortest_Å": 2.68, "mean_Å": 2.7}, "Ta": {"count": 7, "shortest_Å": 2.52, "mean_Å": 2.78}}, "charge_e": -1.17, "volume_Å³": 18.2, "moment_μB": 0.0, "atoms_near": "Ta 0.78 -0.23 2.39; Ta -2.22 0.80 -0.95; Ta 1.96 -1.02 -1.32; Ta -0.80 -2.29 0.91; Ru 0.51 0.92 -2.47; Ru -1.07 2.10 1.37; Ta -0.89 -1.73 -2.11; Ta 1.43 2.49 -0.33; Ru -0.80 3.13 -1.32; Ta 3.31 0.52 1.01; Ru 2.42 -2.40 1.02; Ta -2.02 0.13 2.95; Ru 1.70 2.15 2.30"}, "host_atoms_displaced_over_1_Å_at_the_start": {"Ta": 1}, "rise_in_the_cell's_pressure_on_insertion_GPa": 2.72, "estimated_change_at_a_relaxed_volume_eV": {"solution_energy": -0.15, "barrier": -0.01}, "at_the_top": {"neighbours": {"Ru": {"count": 4, "shortest_Å": 2.68, "mean_Å": 2.9}, "Ta": {"count": 6, "shortest_Å": 2.44, "mean_Å": 2.72}}, "charge_e": -1.09, "volume_Å³": 17.9, "moment_μB": 0.0, "atoms_near": "Ta -1.28 1.48 -1.47; Ta 0.59 -2.29 0.67; Ta 2.05 0.11 1.65; Ru 0.20 2.40 1.18; Ta 0.12 -1.46 -2.32; Ta -0.71 0.27 2.76; Ru -2.41 1.17 1.02; Ru -1.84 -2.23 -0.76; Ru 1.41 1.08 -2.48; Ta 2.87 -0.67 -1.22; Ta 2.47 2.57 -0.50"}, "moving_most_across_the_top": "the guest", "at_the_end": {"neighbours": {"Ru": {"count": 3, "shortest_Å": 2.67, "mean_Å": 2.76}, "Ta": {"count": 8, "shortest_Å": 2.44, "mean_Å": 2.83}}, "charge_e": -1.13, "volume_Å³": 17.6, "moment_μB": 0.0}, "jump_Å": 2.13, "neighbours_left_behind": 4, "other_atoms_that_moved_over_1_Å": [], "band": [[0.0, 0.0], [0.2, 0.07], [0.5, 0.28], [0.8, 0.48], [1.2, 0.56], [1.6, 0.5], [1.9, 0.24], [2.1, 0.08]], "other_bands'_tops_eV": ["0.56", "1.12 (unfinished)", "1.38 (unfinished)", "1.82 (unfinished)"], "moved_with_spin": false, "rise_in_the_cell's_pressure_from_start_to_top_GPa": 0.07}}, {"cell": 3, "took_the_site_of_a_host_atom": "Ru", "solution_energy_eV": {"r²SCAN": 0.29, "PBEsol": 0.06, "RPBE": 0.18}, "barrier_eV": {"r²SCAN": 0.66, "PBEsol": 0.83, "RPBE": 0.65}, "top_over_the_element_eV": {"r²SCAN": 0.94, "PBEsol": 0.89, "RPBE": 0.83}, "end_over_start_eV": {"r²SCAN": 0.4, "PBEsol": 0.53, "RPBE": 0.44}, "log10_of_the_hop's_rate_per_s": {"100 °C": {"r²SCAN": 4.0, "PBEsol": 1.7, "RPBE": 4.1, "spread": 2.4}, "400 °C": {"r²SCAN": 8.2, "PBEsol": 6.9, "RPBE": 8.3, "spread": 1.4}}, "in_r²SCAN": {"start's_distance_from_the_void_Å": 1.6, "at_the_start": {"neighbours": {"Ru": {"count": 6, "shortest_Å": 2.64, "mean_Å": 2.85}, "Ta": {"count": 5, "shortest_Å": 2.52, "mean_Å": 2.76}}, "charge_e": -0.8, "volume_Å³": 16.7, "moment_μB": 0.0}, "host_atoms_displaced_over_1_Å_at_the_start": {"Ru": 1, "Ta": 1}, "rise_in_the_cell's_pressure_on_insertion_GPa": 2.04, "estimated_change_at_a_relaxed_volume_eV": {"solution_energy": -0.08, "barrier": -0.06}, "at_the_top": {"neighbours": {"Ru": {"count": 4, "shortest_Å": 2.51, "mean_Å": 2.62}, "Ta": {"count": 5, "shortest_Å": 2.45, "mean_Å": 2.85}}, "charge_e": -0.77, "volume_Å³": 17.1, "moment_μB": 0.0}, "moving_most_across_the_top": "the guest", "at_the_end": {"neighbours": {"Ru": {"count": 5, "shortest_Å": 2.5, "mean_Å": 2.66}, "Ta": {"count": 6, "shortest_Å": 2.55, "mean_Å": 2.84}}, "charge_e": -0.88, "volume_Å³": 16.1, "moment_μB": 0.0}, "jump_Å": 2.14, "neighbours_left_behind": 5, "other_atoms_that_moved_over_1_Å": ["Ru 2.0", "Ta 1.5", "Ru 1.3"], "band": [[0.0, 0.0], [0.2, 0.18], [0.6, 0.43], [1.1, 0.59], [1.6], [1.9, 0.74], [2.0, 0.66], [2.1, 0.61], [2.1, 0.56]], "other_bands'_tops_eV": ["0.82", "2.60 (unfinished)", "2.30 (unfinished)"], "moved_with_spin": false, "rise_in_the_cell's_pressure_from_start_to_top_GPa": 0.62}}], "run_times": ["a search for paths on the learned potential PET-MAD-S 1.6 (101 atoms): 3,590 s on 16 vCPUs (AMD EPYC).", "r²SCAN relaxations and elastic bands in our DFT code, for a guest in a void, 6 runs (101 atoms): 1,332 to 4,016 s each on 16 vCPUs (Intel Xeon 6975P-C).", "searches for saddles and their ends with a learned potential, and not DFT, 7 runs (101 atoms): 47 to 164 s each on one shared H100.", "r²SCAN relaxations and elastic bands in our DFT code, for a guest in a void, 12 runs (101 atoms): 49 to 117 s each on one H100.", "searches for lower electronic states, and single points in r²SCAN, PBEsol and RPBE, in our DFT code, 6 runs (101 atoms): 151 to 180 s each on one H100.", "a search for paths on the learned potential PET-MAD-S 1.6, 4 runs (101 atoms): 1,220 to 1,619 s each on 4 vCPUs (AMD EPYC, Intel Xeon).", "r²SCAN relaxation of an element's crystal in our DFT code (1 atoms): 9 s on 8 vCPUs (AMD EPYC).", "PBEsol relaxation of an element's crystal in our DFT code (1 atoms): 9 s on 8 vCPUs (AMD EPYC).", "RPBE relaxation of an element's crystal in our DFT code (1 atoms): 8 s on 8 vCPUs (AMD EPYC).", "searches for lower electronic states, and single points in r²SCAN, PBEsol and RPBE, in our DFT code, 3 runs (100 atoms): 46 to 56 s each on one H200."]}